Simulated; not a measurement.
{"formula": "Ag2HgSnSe3S", "space_group": "Cm", "property": "infrared spectrum", "method": {"name": "r²SCAN+rVV10, from the harmonic vibrations at Γ and the Born charges, with the response to a field in r²SCAN", "program": "dft", "known_error": "In our tests of r²SCAN on 200 measured infrared and Raman lines of 41 crystals, half of the frequencies were within 1.6% and nine in ten within 7%, soft ones worst, but no intensity was compared with a measurement."}, "notes": ["By symmetry, the optical modes are 12A′ + 9A″, seen in both Raman and infrared spectra.", "The lines are at their harmonic, transverse frequencies. Stability away from Γ wasn't calculated. Only some are described one by one, mostly the strongest. Intensities are areas, averaged over directions and for a mole of the formula as it's written. A relative one has the largest as 100. Brackets give the direction of the field that is absorbed. Only the main shares of the kinetic energy are given. A line with no motion named may still stretch bonds.", "The remaining notes are on the crystal's structure and ground state.", "The ground state's two gaps alone don't show whether spin–orbit coupling has inverted the bands.", "r²SCAN+rVV10 puts Cu's and Ag's filled d levels too high, so such a compound's gap is typically 0.6 to 1.1 eV too narrow, and can close."], "caution": "Some of these results are doubtful; see the notes after them.", "values": {"infrared_active_lines": 21, "strongest_line_cm-1": null}, "structure": {"cell": {"a": 8.327, "b": 8.425, "c": 7.347, "beta": 124.24}, "sites": [["Ag", "4b", 0, 0.2289, 0], ["Hg", "2a", 0.5323, 0, 0.483], ["Sn", "2a", 1.0214, 0, 0.4844], ["Se", "2a", 0.6492, 0, 0.2161], ["Se", "4b", 0.1242, 0.242, 0.7357], ["S", "2a", 0.1463, 0, 0.2558]], "relaxed_in": "r²SCAN+rVV10", "starting_structure": "a calculated one from the Open Quantum Materials Database"}, "ground_state": {"method": "r²SCAN+rVV10", "program": "dft", "energy_above_hull_meV_per_atom": 24, "magnetic_order": "none"}, "notes_on_the_results": {"notes": ["In r²SCAN+rVV10 the least direct gap is only 0.12 eV, which is too small for us to rely on the response to a field. The response to a field didn't converge with the k-points. The DFT code puts the error of ε∞ at 6.8. So the spectrum's numbers are only as calculated, and none but the number of lines counts as a value.", "Of the other modes, the infrared spectrum allows those at 20, 31, 38, 52, 54, 97, 99, 161, 165, 198 and 244 cm⁻¹.", "The Born charges, as means over directions and each element's atoms, are 1.29 for Ag, 2.86 for Hg, 3.06 for Sn, −2.03 for Se and −2.40 for S.", "The lowest frequency is too near zero to tell whether the crystal would distort, since for such a vibration a real one under 20 cm⁻¹ can't be told from an imaginary one.", "The highest longitudinal wave lies at 336 cm⁻¹.", "Spin–orbit coupling may invert the bands, and these values, which leave it out, could then be far off."]}, "run_times": {"this_property": ["r²SCAN+rVV10 finite-difference Γ-point phonons with their ground state, 2 runs (8 atoms): 4.5 min (180 k-points) and 11 min (800 k-points) on 16 vCPUs (AMD EPYC).", "r²SCAN DFPT permittivity and Born charges with their ground state, 2 runs (8 atoms): 3.8 min (180 k-points, 432-point k-mesh for the field's response in a reduced basis) and 11 min (800 k-points, 2,352-point k-mesh for the field's response in a reduced basis) on 16 vCPUs (AMD EPYC).", "Together these used 8.3 vCPU-hours."]}}